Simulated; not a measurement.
{"formula": "RbBa2SbO5", "space_group": "Immm", "property": "electric field gradients and quadrupole couplings", "method": {"name": "r²SCAN", "program": "dft", "known_error": "In our tests on 74 crystals, 83 quadrupole couplings of various elements lay typically 10% from the measured ones, and within 25% four times in five, though small ones can be far off."}, "notes": ["The gradients are for atoms at rest. Vzz is the tensor's principal value of largest size. A coupling is the size of eQVzz/h, for the isotope's tabulated quadrupole moment Q (Stone, IAEA, INDC(NDS)-0833, 2021). A site's number counts its element's sites in the structure's order.", "Spin–orbit coupling is left out, which can move the gradients at and beside Sb. In our tests it moved some heavy elements' by next to nothing, and Bi's in Bi₂Se₃ by over half.", "The remaining notes are on the crystal's structure and ground state.", "The gap in r²SCAN is typically 20 to 30% too narrow, by our tests."], "caution": "Some of these results are doubtful; see the notes after them.", "values": {"sites": {"Rb": {"Vzz_1e21_V_per_m2": 9.87, "asymmetry": 0.26, "isotope": "87Rb", "quadrupole_coupling_size_MHz": 31.9, "highest_NQR_line_MHz": 16.1}, "Ba": {"Vzz_1e21_V_per_m2": 10.1, "asymmetry": 0.88, "isotope": "137Ba", "quadrupole_coupling_size_MHz": 57.4, "highest_NQR_line_MHz": 32.2}, "Sb": {"Vzz_1e21_V_per_m2": 17.5, "asymmetry": 0.29, "Vzz_axis": "along a (towards a neighbouring O)", "isotope": "121Sb", "quadrupole_coupling_size_MHz": 229, "highest_NQR_line_MHz": 67.7}, "O1": {"Vzz_1e21_V_per_m2": 12.4, "asymmetry": 0.1, "isotope": "17O", "quadrupole_coupling_size_MHz": 7.69, "highest_NQR_line_MHz": 2.3}, "O2": {"Vzz_1e21_V_per_m2": 8.45, "asymmetry": 0.11, "isotope": "17O", "quadrupole_coupling_size_MHz": 5.23, "highest_NQR_line_MHz": 1.56}}}, "structure": {"cell": {"a": 4.12, "b": 6.511, "c": 11.958}, "sites": [["Rb", "2a", 0, 0, 0], ["Ba", "4j", 0.5, 0, 0.2733], ["Sb", "2c", 0.5, 0.5, 0], ["O", "2d", 0.5, 0, 0.5], ["O", "8l", 0, 0.2098, 0.3778]], "relaxed_in": "r²SCAN", "starting_structure": "a guess, made by putting other elements into another crystal's structure, and relaxing or resizing it with learned potentials"}, "ground_state": {"method": "r²SCAN", "program": "dft", "energy_above_hull_meV_per_atom": 0, "magnetic_order": "none"}, "notes_on_the_results": {"notes": ["By Löwdin's projections, Sb's p orbital along the axis of Vzz holds 0.58 electrons, and the two across it 0.61 each on average. These counts move charge from anions to cations, so they compare only between sites with like neighbours, and to about 0.03 electron. In our tests an imbalance of under 0.2 electron followed the gradient poorly.", "Where the asymmetry is near 1, Vzz's sign and axis say little."]}, "run_times": {"this_property": ["r²SCAN single point with electric field gradients (9 atoms, 240 k-points): 9 s on 4 vCPUs (AMD EPYC).", "r²SCAN single point (9 atoms, 240 k-points): 12 s on 4 vCPUs (AMD EPYC).", "Together these used 84 vCPU-seconds."]}}